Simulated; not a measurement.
{"formula": "YIrPO", "space_group": "P4/nmm", "property": "optical response and colour of a metal", "method": {"name": "r²SCAN", "program": "dft", "known_error": "In our tests on 21 metals, its reflectance near 633 nm missed the measured one by 4 percentage points in the median, but by 19 to 28 in copper, TiN and AuAl₂, and in an earlier test by 38 in VN."}, "notes": ["The spectrum is that of independent particles, without local fields or spin–orbit coupling. The free electrons' damping isn't calculated, but taken as 0.1 eV. The transitions between bands are smeared by 0.1 eV, and their lifetimes, which would smooth peaks and dips, are left out.", "A reflectance is a flat surface's at normal incidence, and the colour is that of its mirror reflection in daylight. They and ε are means over polarisations. The film is free-standing and has that mean ε, and the sunlight is AM1.5G. The sphere is far smaller than the wavelength, and a value for a range is a mean over photon energy.", "The lowest plasmon is taken as the first energy at which ε₁ rises through zero with an ε₂ under 2, or under 5 if that zero is sharp. The strongest peak of energy loss can lie far higher."], "values": {"unscreened_plasma_energy_of_free_electrons_eV": 3.67, "least_unscreened_plasma_energy_over_polarisations_eV": 0.64, "polarisation_of_plasmon_and_onset": "across c", "lowest_plasmon_eV": 4.63, "interband_onset_eV": 0.57, "width_of_clear_window_above_plasmon_eV": 0.0, "reflectance_percent": {"450 nm": 38, "550 nm": 32, "633 nm": 32, "650 nm": 32}, "permittivity_at_633_nm": {"ε1": 7.4, "ε2": 6.4}, "interband_ε2": {"0.5 eV": 0.19, "0.75 eV": 3.1, "1 eV": 3.8, "1.25 eV": 4.3, "1.5 eV": 4.9, "2 eV": 6.0, "3 eV": 9.0, "5 eV": 5.5}, "colour_CIELAB": {"L*": 64, "a*": 0, "b*": -7, "C*": 7}, "sunlight_absorbed_by_an_opaque_piece_percent": 63, "daylight_through_a_10_nm_film_percent": 49, "width_of_hyperbolic_range_eV": 0.65, "absorption_of_a_small_sphere_in_water_um2_per_um3": {"400 to 700 nm": 11, "700 to 1350 nm": 8.4}, "mean_interband_ε2_from_800_to_2500_nm": 3.5}, "structure": {"origin_choice": 2, "cell": {"a": 3.934, "c": 8.063}, "sites": [["Y", "2c", 0.25, 0.25, 0.3661], ["Ir", "2a", 0.75, 0.25, 0], ["P", "2c", 0.25, 0.25, 0.839], ["O", "2b", 0.75, 0.25, 0.5]], "relaxed_in": "r²SCAN", "starting_structure": "a calculated one from the Open Quantum Materials Database"}, "ground_state": {"method": "r²SCAN", "program": "dft", "energy_above_hull_meV_per_atom": 44, "magnetic_order": "none"}, "notes_on_the_results": {"notes": ["The free electrons' plasma energy is 3.67 eV (4.5 across c and 0.6 along c). The plasmon is given for light polarised across c, where the crystal conducts best. That polarisation's ε₁ first rises through zero at 1.20 eV, but with an ε₂ of 6.1 that is too damped to count as a plasmon. The lowest zero that is sharp, or has little loss, is the plasmon at 4.63 eV. By axis, the lowest plasmons are: 4.63 eV (a zero at 1.20 eV is too damped) across c and none under 8 eV (a zero at 0.18 eV is too damped) along c.", "Up to 8 eV, the mean ε₂ of the transitions between bands has local peaks of 12 at 2.8 eV, 10 at 3.8 eV, 8.1 at 5.4 eV and 7.4 at 7.7 eV. For light polarised across c, the ε₂ of the transitions between bands first reaches 1 at 0.57 eV. It is over 1 at the plasmon, so no clear window, in which it would stay under 1, opens there.", "At 633 nm, depending on the polarisation, it reflects 33% across c and 29% along c, a contrast of 4 points.", "Between 0.5 and 5 eV, a small sphere of it in water absorbs with its most prominent peak at 4.56 eV, where its cross-section for each volume is 60 μm² per μm³ and ε is −1.2 + 5.2i for the polarisation that absorbs most. The sphere's plasmon needs ε₁ near −3.5 and a small ε₂.", "From 0.3 eV, the lowest energy that is looked at, to 0.95 eV the crystal is hyperbolic: ε₁ is negative for one polarisation and positive for another, and in both larger in size than ε₂. The loss matters least at 0.52 eV, where ε is −55 + 14i across c and 8.3 + 0.30i along c. Its upper end is set by the negative ε₁, and just beyond it ε is −7.2 + 7.4i across c."]}, "run_times": {"this_property": ["r²SCAN single point with independent-particle optics (8 atoms, 486 k-points, 99 bands, k·p interpolation between the k-points): 45 s on 4 vCPUs (AMD EPYC)."]}}